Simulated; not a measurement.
{"formula": "KIrPtGe2", "space_group": "I-4m2", "property": "orbital make-up of the electronic states", "method": {"name": "r²SCAN, with Löwdin's projections of the states", "program": "our DFT code", "known_error": "In our tests on 61 crystals, our DFT code and VASP agreed within 0.05 eV on a centre and 1 point on a share nine times in ten, but another choice of orbitals often changes a share by 10 to 60% of itself, and typically moves a centre by 0.1 eV, or by 0.3 for an early metal's d and 0.7 for a metal's p."}, "notes": ["Our DFT code projects the states on free atoms' orbitals, made orthogonal by Löwdin's method, and our own script averages over energy, so counts and shares are approximate.", "A shell's centre is the mean energy of the middle 80% of its filled states, over all its element's atoms, and its marks are the means around their 10% and 90% points. Its count includes its share of the bonds, so a formally empty shell has one too.", "Energies are from the Fermi level, and states are counted down to −12 eV, or −17 for K 3p, Ge 4s and Ge 4p. A shell may have gaps between its marks, so its centre is a mean and needn't be a level. Weight in a distant band can pull a mark far out, and the centre too.", "Densities of states are of both spins, and are converged to about 5%, except beside narrow peaks and in dips. Those at the Fermi level are averaged over about 0.1 eV, so beside a steep edge they take in its tail.", "The empty d shell of K isn't projected on, though those of Ca, Sr and Ba are. So the other atoms' figures take in part of that weight, and can read up to about a fifth higher than they would beside one of those three.", "The rest of the states lies in shells that aren't named, such as most elements' outer s, or in no orbital, as between the atoms. Most metals' empty p shells aren't projected on, so their neighbours' counts and shares take in part of that weight.", "These states are calculated without spin–orbit coupling, which would split Ir 5d and Pt 5d."], "values": {"filled_shells": {"K 3p": {"electrons_per_atom": 6.0, "centre_eV": -14.81, "lower_mark_eV": -14.9, "upper_mark_eV": -14.7}, "Ir 5d": {"electrons_per_atom": 8.1, "centre_eV": -2.82, "lower_mark_eV": -5.6, "upper_mark_eV": -1.1}, "Pt 5d": {"electrons_per_atom": 8.9, "centre_eV": -3.92, "lower_mark_eV": -6.0, "upper_mark_eV": -1.8}, "Ge 4s": {"electrons_per_atom": 1.6, "centre_eV": -8.35, "lower_mark_eV": -10.4, "upper_mark_eV": -1.9}, "Ge 4p": {"electrons_per_atom": 2.8, "centre_eV": -3.24, "lower_mark_eV": -5.9, "upper_mark_eV": -0.8}}, "states_at_the_fermi_level_per_eV_per_atom": 0.21, "mean_states_per_eV_per_atom_in_ranges_from_the_fermi_level": {"−1.5 to 0 eV": 0.49, "−0.3 to 0 eV": 0.23, "0 to 0.3 eV": 0.19, "0 to 1.5 eV": 0.31}, "shares_at_the_fermi_level_percent": {"Ge 4p": 52, "Ir 5d": 22, "Pt 5d": 11, "Ge 4s": 7, "the rest": 8}, "states_at_the_fermi_level_per_eV_per_atom_of_its_element": {"Ir 5d": 0.24, "Pt 5d": 0.12, "Ge 4s": 0.037, "Ge 4p": 0.28}}, "structure": {"cell": {"a": 4.034, "c": 13.722}, "sites": [["K", "2a", 0, 0, 0], ["Ir", "2c", 0, 0.5, 0.25], ["Pt", "2d", 0, 0.5, 0.75], ["Ge", "4e", 0, 0, 0.3537]], "relaxed_in": "r²SCAN", "starting_structure": "a calculated one from the Alexandria database"}, "ground_state": {"method": "r²SCAN", "program": "our DFT code", "energy_above_hull_meV_per_atom": 0, "magnetic_order": "none"}, "notes_on_the_results": {"notes": ["Within 1.5 eV of the Fermi level the density of states, per eV and atom and averaged over about 0.1 eV, is highest (0.90) at the lower end of that range. Within 1.5 eV of the Fermi level it is lowest (0.14) at +0.45 eV."]}, "run_times": {"this_property": ["Our DFT code, r²SCAN single point with density of states (5 atoms, 9×9×9 k-mesh, 17×17×17 k-mesh for the density of states): 24 s on 16 vCPUs (Intel Xeon)."]}}